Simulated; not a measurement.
{"material": "amorphous SiO₂/largely crystalline HfO₂ with an oxide layer of 75% Ti and 25% Pm", "family": "dipole layers between amorphous silica and largely crystalline hafnia", "design": {"dopant": "Ti", "codopant": "Pm", "share": 25}, "added_cations_1e14_per_cm2": {"Pm": 1.81, "Ti": 5.44}, "method": "Learned potentials made this structure. NEP89 quenched the two films, and PET-MAD relaxed them, and then, with every mass set to 25 u, melted the middle of the stack at 5000 K, held it at 3200 K for 4.5 ps, cooled it to 1400 K in 9 ps and then to 100 K, and relaxed it. r²SCAN in our DFT code at 500 eV (PAW, Γ point, dipole correction) then relaxed it for up to 12 steps, towards 0.12 eV/Å. Atoms tagged 0 stayed where the potentials put them, and those tagged 2 moved as one body. The undoped stacks' and crystalline oxides' values were calculated beforehand in our DFT code, with the same PAW files. A threshold shift is the vacuum step of a blank, which is the same stack with a layer of HfO₂, less this stack's. The learned potential is poor for open 4f shells, so it melted La in place of Pm, and only the DFT relaxation tells the two apart. There Pm is trivalent, with its 4f electrons held in the core, so their levels are left out of the gap.", "check_against_measurements": "This method missed its check: for six elements, differences between mean shifts were 0.32 V off, where 0.25 was allowed and predicting no change gives 0.44. That supports a large change's direction, and not its size. The other quantities are unchecked. No measured shift was compared for Pm. Measured with Ti alone, in other stacks: about +0.25 V for 1 nm of its oxide (Maeng et al., Applied Physics Letters 96, 082905, 2010).", "limits": "There is no silicon channel, gate metal or fixed charge, and the layer was put at the interface by hand. The potentials have no explicit long-range electrostatics. PET-MAD's energies favour large dipoles more than r²SCAN's do, so it probably exaggerates differences between layers. The slab's free faces can set its gap. The melt's height is fixed by an assumed volume for each oxide, which the added thickness mostly repeats.", "note": "This is one small glass. Its step scatters from glass to glass by 0.6 to 1.2 V, depending on the layer, so only the mean of many is a prediction. A state's shares are as our DFT code divides it among the atoms, and another division would give other shares.", "caution": "Some of these results are doubtful; see the notes after them.", "zero_of_the_shifts": "The blank only adds HfO₂ to HfO₂, which should shift nothing, yet its vacuum step lies 0.26 ± 0.05 V from that of the stack with no layer, for an unknown cause. So the zero of these shifts is unsure by about that much, and those from the blank were mostly more negative than the measured ones. This layer's mean shift is negative from the blank and positive from the stack with no layer, so the calculation doesn't show which way it moves a threshold.", "threshold_shift_of_all_cells_V": {"mean": -0.133, "standard_error": 0.073, "cells": 127, "mean_from_the_stack_with_no_layer": 0.135}, "r2SCAN": {"vacuum_step_hafnia_less_silica_eV": -1.803, "slab_gap_eV": 3.213, "highest_filled_state_shares": {"O": 0.93, "Si": 0.01, "Hf": 0.02, "Ti": 0.04, "Pm": 0.0}, "lowest_empty_state_shares": {"O": 0.21, "Si": 0.0, "Hf": 0.04, "Ti": 0.75, "Pm": 0.0}, "threshold_shift_V": 0.852, "largest_force_left_eV_per_angstrom": 0.046, "dopants": {"Pm": {"effective_coordination_number": 6.22, "oxygen_bond_angstrom": 2.389, "share_of_its_oxygens_on_Si": 0.29, "share_of_its_oxygens_on_Hf": 0.71}, "Ti": {"effective_coordination_number": 4.61, "oxygen_bond_angstrom": 1.889, "share_of_its_oxygens_on_Si": 0.29, "share_of_its_oxygens_on_Hf": 0.54}}, "Si_O_Si_bridges": 43, "oxygens_on_one_Si": 10, "O_O_bonds": 0}, "structure_from_the_learned_potentials": {"cell_angstrom": [10.5, 10.5, 29.0], "elements": "O O O O Si O O Si O O O Si O O Si O O Si O O O O O O O O O O Si O Si O Si O O Si O Si O O O O Si O Si O O Si O O Si Si Si O O Si O O O O O Si Si O Si Si O Si Si Si O O O O O O O O O O Hf Hf Hf Hf Hf O Hf O O Hf Hf O O O O O O O O Hf O O O Hf Hf O Hf O O Hf Hf O Hf O O Hf O O O O O O Hf O O Hf Hf Hf O O Hf Hf Hf O Hf O O O O O O O O O O Ti O O O O Ti O O Pm O Ti O Ti O Ti O O O Ti O O Pm", "tags": "01000010101100001000110010110110011101110110101010101000111111100011011021212121222121112212122222112212122111122221211112211211211122221111122111111111111111111111111", "positions_angstrom": [[1.927, 1.31, 7.702], [0.703, 2.81, 17.722], [3.949, 4.829, 5.93], [0.362, 1.265, 5.581], [1.901, 1.433, 6.069], [4.692, 8.739, 5.446], [5.208, 5.047, 15.597], [2.369, 4.428, 6.06], [1.297, 3.056, 12.314], [0.579, 6.617, 7.504], [7.552, 5.695, 14.371], [6.216, 7.001, 10.31], [9.398, 4.539, 7.282], [5.057, 4.369, 8.131], [8.849, 8.543, 6.126], [2.846, 0.21, 5.554], [4.451, 9.165, 12.22], [0.757, 1.27, 8.818], [10.086, 7.746, 5.405], [2.122, 8.178, 5.925], [7.31, 0.553, 14.211], [10.319, 7.431, 9.915], [7.41, 8.107, 5.493], [7.438, 3.297, 8.507], [5.85, 2.973, 10.397], [5.612, 6.641, 6.74], [5.06, 7.787, 9.465], [7.64, 8.167, 18.068], [5.364, 5.053, 6.7], [2.71, 8.411, 16.375], [4.755, 2.844, 11.57], [6.166, 9.104, 7.564], [8.04, 3.655, 7.03], [3.375, 3.227, 10.809], [10.193, 5.041, 9.545], [9.009, 8.25, 9.354], [9.86, 1.13, 8.014], [0.875, 1.613, 13.032], [4.729, 1.289, 12.009], [0.973, 2.662, 9.713], [2.357, 2.89, 5.507], [9.2, 9.715, 10.06], [7.343, 1.576, 15.44], [6.804, 4.389, 6.219], [1.804, 3.528, 10.818], [1.598, 4.3, 7.516], [8.893, 9.062, 13.3], [5.981, 8.136, 6.257], [6.833, 10.146, 11.844], [1.528, 5.65, 5.306], [5.26, 10.367, 11.456], [9.491, 1.085, 6.426], [6.198, 4.025, 9.252], [8.904, 10.156, 5.975], [3.611, 9.394, 7.752], [0.962, 7.053, 5.987], [5.142, 3.808, 12.817], [1.67, 5.181, 10.871], [7.648, 7.69, 10.011], [1.059, 0.09, 9.858], [6.49, 5.46, 9.924], [7.431, 9.722, 13.314], [5.191, 7.957, 13.062], [8.875, 8.168, 7.7], [4.966, 9.235, 8.643], [0.256, 5.11, 8.02], [5.804, 6.975, 11.89], [0.252, 6.067, 10.709], [3.306, 9.262, 6.153], [10.478, 10.142, 10.992], [5.091, 10.341, 9.82], [8.444, 2.309, 6.206], [2.454, 6.514, 23.632], [2.371, 0.138, 19.856], [2.45, 1.264, 23.635], [2.409, 2.722, 19.782], [5.952, 8.954, 23.691], [9.403, 7.887, 19.961], [4.199, 1.304, 21.681], [0.397, 10.011, 15.262], [9.452, 5.142, 22.161], [4.202, 2.557, 23.265], [0.703, 7.806, 23.262], [9.51, 4.127, 18.248], [7.701, 7.807, 23.262], [2.034, 0.571, 13.423], [0.752, 6.821, 19.556], [4.124, 10.273, 15.017], [7.701, 1.306, 21.68], [0.702, 2.556, 23.263], [0.685, 1.563, 19.598], [2.452, 8.954, 23.694], [2.58, 7.916, 19.383], [0.704, 4.028, 21.874], [0.698, 1.305, 21.679], [2.452, 3.705, 23.692], [9.451, 6.511, 23.633], [7.699, 6.556, 21.678], [8.062, 5.65, 17.676], [2.129, 9.424, 18.012], [5.95, 6.513, 23.633], [9.452, 3.702, 23.686], [4.948, 7.737, 17.739], [2.454, 10.392, 22.166], [0.23, 1.265, 16.161], [5.952, 1.264, 23.635], [5.952, 5.143, 22.162], [9.444, 0.165, 20.099], [9.545, 2.695, 19.794], [7.702, 6.687, 19.536], [4.163, 1.426, 19.528], [7.702, 9.279, 21.875], [5.952, 10.393, 22.165], [9.452, 8.951, 23.686], [5.952, 3.704, 23.689], [7.64, 1.603, 19.567], [4.2, 6.554, 21.676], [9.645, 4.468, 16.019], [2.297, 0.615, 16.498], [2.495, 5.413, 20.022], [5.822, 2.568, 19.6], [4.202, 4.027, 21.875], [4.202, 7.805, 23.263], [9.948, 6.872, 14.955], [0.742, 5.37, 18.175], [7.702, 2.557, 23.263], [9.279, 9.336, 18.585], [3.83, 6.704, 16.061], [4.202, 9.277, 21.876], [9.363, 5.367, 19.956], [2.387, 4.123, 18.304], [4.302, 6.728, 19.502], [9.454, 10.392, 22.163], [0.706, 9.279, 21.876], [2.452, 5.142, 22.162], [7.701, 4.029, 21.874], [5.82, 0.087, 20.05], [0.336, 0.213, 18.038], [6.006, 5.45, 19.861], [0.457, 8.228, 18.052], [7.876, 2.958, 18.047], [9.452, 1.26, 23.635], [0.701, 6.553, 21.678], [10.279, 0.925, 12.016], [4.352, 10.337, 18.016], [8.664, 5.946, 15.784], [3.933, 5.433, 17.931], [7.119, 3.115, 14.91], [0.57, 8.941, 11.854], [8.77, 1.364, 16.156], [4.217, 0.818, 16.391], [1.652, 8.128, 13.977], [4.32, 7.16, 14.154], [5.893, 3.944, 17.64], [6.43, 8.589, 13.905], [10.446, 8.045, 13.315], [2.394, 5.346, 15.817], [6.179, 4.494, 14.208], [0.379, 2.331, 14.431], [2.181, 9.709, 14.77], [3.84, 2.576, 17.684], [5.984, 8.012, 19.991], [5.997, 1.471, 16.371], [6.047, 9.191, 18.603], [7.562, 0.042, 18.298], [10.382, 6.314, 12.29], [0.848, 4.894, 14.346]]}, "structure_after_r2SCAN": {"cell_angstrom": [10.5, 10.5, 29.0], "elements": "O O O O Si O O Si O O O Si O O Si O O Si O O O O O O O O O O Si O Si O Si O O Si O Si O O O O Si O Si O O Si O O Si Si Si O O Si O O O O O Si Si O Si Si O Si Si Si O O O O O O O O O O Hf Hf Hf Hf Hf O Hf O O Hf Hf O O O O O O O O Hf O O O Hf Hf O Hf O O Hf Hf O Hf O O Hf O O O O O O Hf O O Hf Hf Hf O O Hf Hf Hf O Hf O O O O O O O O O O Ti O O O O Ti O O Pm O Ti O Ti O Ti O O O Ti O O Pm", "tags": "01000010101100001000110010110110011101110110101010101000111111100011011021212121222121112212122222112212122111122221211112211211211122221111122111111111111111111111111", "positions_angstrom": [[1.927, 1.31, 7.702], [0.241, 2.506, 17.366], [3.949, 4.829, 5.93], [0.362, 1.265, 5.581], [1.901, 1.433, 6.069], [4.692, 8.739, 5.446], [4.916, 4.907, 15.463], [2.369, 4.428, 6.06], [1.14, 3.122, 12.243], [0.579, 6.617, 7.504], [7.244, 5.664, 14.134], [6.208, 6.958, 10.288], [9.398, 4.539, 7.282], [5.057, 4.369, 8.131], [8.849, 8.543, 6.126], [2.846, 0.21, 5.554], [4.178, 9.062, 12.091], [0.757, 1.27, 8.818], [10.086, 7.746, 5.405], [2.122, 8.178, 5.925], [6.927, 0.532, 13.985], [10.331, 7.484, 9.906], [7.41, 8.107, 5.493], [7.438, 3.297, 8.507], [5.759, 2.89, 10.34], [5.612, 6.641, 6.74], [5.08, 7.791, 9.452], [7.17, 7.85, 17.7], [5.364, 5.053, 6.7], [2.343, 8.194, 16.078], [4.606, 2.752, 11.451], [6.166, 9.104, 7.564], [8.04, 3.655, 7.03], [3.245, 3.157, 10.691], [10.145, 5.077, 9.531], [8.981, 8.231, 9.334], [9.86, 1.13, 8.014], [0.666, 1.649, 12.866], [4.546, 1.218, 11.957], [0.879, 2.686, 9.67], [2.357, 2.89, 5.507], [9.066, 9.732, 9.966], [6.981, 1.507, 15.247], [6.804, 4.389, 6.219], [1.709, 3.574, 10.75], [1.598, 4.3, 7.516], [8.517, 8.924, 13.277], [5.981, 8.136, 6.257], [6.579, 9.954, 11.729], [1.528, 5.65, 5.306], [5.024, 10.284, 11.39], [9.491, 1.085, 6.426], [6.177, 3.983, 9.249], [8.904, 10.156, 5.975], [3.611, 9.394, 7.752], [0.962, 7.053, 5.987], [4.89, 3.745, 12.692], [1.637, 5.223, 10.816], [7.663, 7.587, 9.994], [0.981, 0.088, 9.882], [6.447, 5.396, 9.965], [7.092, 9.619, 13.24], [4.939, 7.86, 12.94], [8.875, 8.168, 7.7], [4.966, 9.235, 8.643], [0.256, 5.11, 8.02], [5.732, 6.953, 11.84], [0.198, 6.1, 10.697], [3.306, 9.262, 6.153], [10.292, 10.185, 10.93], [4.94, 10.376, 9.767], [8.444, 2.309, 6.206], [1.951, 6.172, 23.272], [1.894, -0.177, 19.498], [1.947, 0.922, 23.274], [1.922, 2.41, 19.428], [5.449, 8.612, 23.33], [8.912, 7.574, 19.598], [3.696, 0.962, 21.32], [0.056, 9.72, 14.776], [8.95, 4.8, 21.8], [3.699, 2.215, 22.904], [0.2, 7.464, 22.902], [9.019, 3.814, 17.891], [7.198, 7.465, 22.902], [1.809, 0.595, 13.248], [0.264, 6.507, 19.209], [3.839, 10.108, 14.762], [7.198, 0.964, 21.319], [0.2, 2.214, 22.903], [0.209, 1.248, 19.235], [1.95, 8.612, 23.334], [2.094, 7.601, 19.041], [0.201, 3.686, 21.514], [0.195, 0.963, 21.318], [1.95, 3.363, 23.332], [8.948, 6.169, 23.272], [7.196, 6.214, 21.317], [7.567, 5.34, 17.379], [1.66, 9.111, 17.679], [5.448, 6.171, 23.272], [8.95, 3.36, 23.325], [4.474, 7.474, 17.437], [1.952, 10.05, 21.805], [-0.135, 0.976, 15.814], [5.449, 0.922, 23.274], [5.449, 4.801, 21.801], [8.959, -0.158, 19.732], [9.073, 2.367, 19.43], [7.22, 6.374, 19.192], [3.681, 1.141, 19.206], [7.199, 8.937, 21.514], [5.449, 10.051, 21.804], [8.95, 8.609, 23.325], [5.45, 3.362, 23.329], [7.153, 1.291, 19.211], [3.697, 6.212, 21.315], [9.215, 4.325, 15.708], [1.892, 0.344, 16.187], [1.996, 5.1, 19.677], [5.33, 2.256, 19.287], [3.699, 3.685, 21.515], [3.699, 7.463, 22.902], [9.651, 6.785, 14.849], [0.255, 5.07, 17.836], [7.2, 2.215, 22.903], [8.799, 9.026, 18.226], [3.419, 6.445, 15.754], [3.699, 8.935, 21.515], [8.876, 5.038, 19.612], [1.91, 3.843, 17.955], [3.817, 6.438, 19.176], [8.951, 10.05, 21.802], [0.203, 8.937, 21.516], [1.95, 4.8, 21.802], [7.199, 3.687, 21.513], [5.347, -0.235, 19.706], [-0.133, -0.103, 17.656], [5.515, 5.122, 19.488], [-0.015, 7.919, 17.703], [7.364, 2.687, 17.742], [8.95, 0.918, 23.275], [0.198, 6.211, 21.318], [10.042, 1.022, 11.864], [3.94, 10.121, 17.682], [8.295, 5.851, 15.585], [3.459, 5.153, 17.623], [6.856, 3.06, 14.752], [0.24, 9.022, 11.913], [8.416, 1.163, 15.918], [3.833, 0.671, 16.134], [1.554, 7.984, 13.717], [4.057, 6.944, 13.917], [5.402, 3.692, 17.411], [6.053, 8.561, 13.9], [10.19, 8.145, 13.415], [1.992, 5.107, 15.479], [5.899, 4.433, 14.057], [0.064, 2.276, 14.261], [1.99, 9.56, 14.442], [3.387, 2.348, 17.346], [5.524, 7.698, 19.661], [5.588, 1.409, 16.116], [5.579, 8.882, 18.257], [7.076, -0.258, 17.924], [10.234, 6.254, 12.248], [0.357, 4.78, 14.089]]}, "notes_on_the_results": {"known_limit": "Where our DFT code holds a lanthanide's 4f shell in the core, it uses pslibrary's PAW files with an added f projector. That projector was set by agreement with VASP, so a repeat in VASP isn't wholly independent. "}, "run_times": ["melt and quench of 2 cells with the learned potential PET-MAD, 64 runs (167 atoms): 2,032 to 8,424 s each on 4 vCPUs (AMD EPYC, Intel Xeon).", "r²SCAN relaxation in our DFT code, 128 runs (167 atoms): 123 to 1,285 s each on 16 vCPUs (AMD EPYC, Intel Xeon).", "HSE06 single point in our DFT code, 4 runs (167 atoms): 502 to 1,219 s each on 16 vCPUs (AMD EPYC, Intel Xeon)."]}